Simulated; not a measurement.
{"formula": "Cs2Sb", "space_group": "Pnma", "property": "electric field gradients and quadrupole couplings", "method": {"name": "r²SCAN+rVV10", "program": "dft", "known_error": "In our tests on 74 crystals, 83 quadrupole couplings of various elements lay typically 10% from the measured ones, and within 25% four times in five, though small ones can be far off."}, "notes": ["The gradients are for atoms at rest. Vzz is the tensor's principal value of largest size. A coupling is the size of eQVzz/h, for the isotope's tabulated quadrupole moment Q (Stone, IAEA, INDC(NDS)-0833, 2021). A site's number counts its element's sites in the structure's order.", "Spin–orbit coupling is left out, which can move the gradients at and beside Sb. In our tests it moved some heavy elements' by next to nothing, and Bi's in Bi₂Se₃ by over half.", "The remaining notes are on the crystal's structure and ground state.", "Without spin–orbit coupling, a narrow gap in r²SCAN+rVV10 of a compound of Sb, Te, Hg or Tl can be too wide as well as too narrow."], "caution": "The crystal's structure or ground state is in some doubt; see the notes after the results.", "values": {"sites": {"Cs1": {"Vzz_1e21_V_per_m2": 4.78, "asymmetry": 0.24, "isotope": "133Cs", "quadrupole_coupling_size_MHz": 0.396, "highest_NQR_line_MHz": 0.084}, "Cs2": {"Vzz_1e21_V_per_m2": 5.61, "asymmetry": 0.11, "isotope": "133Cs", "quadrupole_coupling_size_MHz": 0.465, "highest_NQR_line_MHz": 0.1}, "Cs3": {"Vzz_1e21_V_per_m2": 6.77, "asymmetry": 0.2, "isotope": "133Cs", "quadrupole_coupling_size_MHz": 0.561, "highest_NQR_line_MHz": 0.12}, "Cs4": {"Vzz_1e21_V_per_m2": -2.01, "asymmetry": 0.35, "isotope": "133Cs", "quadrupole_coupling_size_MHz": 0.166, "highest_NQR_line_MHz": 0.035}, "Sb1": {"Vzz_1e21_V_per_m2": 39.9, "asymmetry": 0.05, "Vzz_axis": "towards a neighbouring Sb", "isotope": "121Sb", "quadrupole_coupling_size_MHz": 524, "highest_NQR_line_MHz": 157}, "Sb2": {"Vzz_1e21_V_per_m2": 42.2, "asymmetry": 0.06, "Vzz_axis": "towards a neighbouring Sb", "isotope": "121Sb", "quadrupole_coupling_size_MHz": 555, "highest_NQR_line_MHz": 166}}}, "structure": {"cell": {"a": 16.051, "b": 6.346, "c": 11.129}, "sites": [["Cs", "4c", 0.0048, 0.25, 0.1727], ["Cs", "4c", 0.207, 0.25, 0.9123], ["Cs", "4c", 0.255, 0.25, 0.245], ["Cs", "4c", 0.4416, 0.25, 0.918], ["Sb", "4c", 0.1665, 0.25, 0.569], ["Sb", "4c", 0.347, 0.25, 0.5959]], "relaxed_in": "r²SCAN+rVV10", "starting_structure": "a measured one from the Crystallography Open Database"}, "ground_state": {"method": "r²SCAN+rVV10", "program": "dft", "energy_above_hull_meV_per_atom": 0, "magnetic_order": "none"}, "notes_on_the_results": {"notes": ["By Löwdin's projections, Sb1's p orbital along the axis of Vzz holds 0.92 electrons, and the two across it 1.38 each on average; Sb2's p orbital along the axis of Vzz holds 0.94 electrons, and the two across it 1.38 each on average. These counts move charge from anions to cations, so they compare only between sites with like neighbours, and to about 0.03 electron. In our tests such counts followed large changes of a gradient, but not always those of about 10%.", "The remaining notes are on the crystal's structure and ground state.", "Learned potentials relaxed some other structures of this formula and put them higher, and DFT didn't calculate them, so one may still be lower."]}, "run_times": {"this_property": ["r²SCAN+rVV10 single point with electric field gradients (24 atoms, 36 k-points): 24 s on 16 vCPUs (AMD EPYC).", "r²SCAN+rVV10 single point (24 atoms, 36 k-points): 30 s on 16 vCPUs (AMD EPYC).", "Together these used 14 vCPU-minutes."]}}